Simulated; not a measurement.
{"formula": "Gd2Ir2O7", "space_group": "Fd-3m", "property": "Mössbauer parameters", "of": {"nucleus": "193Ir"}, "method": {"name": "r²SCAN", "program": "dft", "known_error": "These runs use the DFT code's usual PAW data, as the ground state did."}, "notes": ["The hyperfine field rests on the calculated magnetic order, leaves out its orbital and dipolar parts, which can be as large, and isn't given as a value. It has hardly been tested at this nucleus, and may be several times off.", "Spin–orbit coupling is left out, which can move the gradients at and beside Gd and Ir. In our tests it moved some heavy elements' by next to nothing, and Bi's in Bi₂Se₃ by over half.", "The gradients are those of the magnetic state, whose order, uneven filling of the orbitals or slight distortion can give a site a gradient or an asymmetry that the structure's symmetry forbids.", "The gradient at Ir depends on how its open d shell is filled, which spin–orbit coupling, left out here, can change. In our tests on four salts of Fe with nearly degenerate d orbitals, the splittings were mostly 1.6 to 3 times too large.", "The remaining notes are on the crystal's structure and ground state.", "Without a U, r²SCAN can turn an insulating oxide or halide with moments into a metal.", "The magnetic orders were compared without spin–orbit coupling, which is strong on Ir, and can change which is lowest.", "r²SCAN can give a metal moments that are too large, or that the real one lacks, and can choose the wrong order."], "caution": "The crystal's structure or ground state is in some doubt; see the notes after the results.", "structure": {"origin_choice": 2, "cell": {"a": 10.249}, "sites": [["Gd", "16c", 0, 0, 0], ["Ir", "16d", 0.5, 0.5, 0.5], ["O", "8a", 0.125, 0.125, 0.125], ["O", "48f", 0.4151, 0.125, 0.125]], "relaxed_in": "r²SCAN", "starting_structure": "a guess, made by putting other elements into another crystal's structure, and relaxing or resizing it with learned potentials"}, "values": {"sites": {"Ir": {"isomer_shift_mm_per_s": -1.13, "quadrupole_splitting_mm_per_s": -1.72, "Vzz_1e21_V_per_m2": -11.2, "asymmetry": 0, "Vzz_axis": "along ⟨111⟩", "contact_hyperfine_field_T": null}}}, "ground_state": {"method": "r²SCAN", "program": "dft", "energy_above_hull_meV_per_atom": 0, "magnetic_order": "ferromagnetic", "kind_of_order_is_decided_in_this_method": false}, "notes_on_the_results": {"notes": ["The parameters are for atoms at rest. Velocities are for the γ ray of 73 keV. The splitting has the sign of eQVzz, for the ground level's tabulated quadrupole moment Q of +751 mb (Stone, IAEA, INDC(NDS)-0833, 2021).", "At Ir the calculation gives a contact hyperfine field of −28.5 T, counted as positive along the crystal's net spin moment.", "By Löwdin's projections in the DFT code, Ir's d orbitals hold 7.02 electrons, and dxy + dx²−y² − (dxz + dyz)/2 − dz² is −0.42, with z along the axis of Vzz. These counts move charge from anions to cations, so they compare only between sites with like neighbours, and to about 0.03 electron. A positive imbalance makes Vzz more positive, but uneven p orbitals, which aren't counted, often outweigh it.", "The isomer shift is against Ir metal, from the density at the nucleus by a straight line that is fitted to the measured shifts of 7 sites. So few sites make the known error itself unsure, and five of them are complex ions, which we calculated in salts of our own choice.", "The remaining notes are on the crystal's structure and ground state.", "The magnetic order is undecided, since the lowest states are too close to rank with confidence.", "The Ir ions lie on a symmetry axis and, by a rough count from the net moment, may have their d level partly filled, and no run started from a Jahn–Teller distortion that alternates from ion to ion. So r²SCAN could have missed a gap that needs such a distortion, or an order of the orbitals or charges."]}, "run_times": {"this_property": ["r²SCAN single point with electric field gradients (22 atoms, 9×9×9 k-mesh, spin-polarised): 1.7 min on 4 vCPUs (Intel Xeon).", "r²SCAN single point with electric field gradients on a coarser k-mesh as a check (22 atoms, 7×7×7 k-mesh, spin-polarised): 82 s on 4 vCPUs (Intel Xeon).", "r²SCAN single point (22 atoms, 432 k-points, spin-polarised): 35 s on 16 vCPUs (AMD EPYC).", "Together these used 22 vCPU-minutes."]}}